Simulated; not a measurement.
{"material": "amorphous Zr₂Al₂O₇", "defect": "Rh in place of Al", "method": "These results are calculated by density functional theory, in the hybrid HSE06 unless a key names another functional. The film is modelled by 6 periodic cells, with no surface, which were chosen from 8 for a low energy and a wide gap. First the learned potential PET-MAD-S 1.6 quenched them from the melt at about 60 K/ps, with springs to keep hot anions from pairing. r²SCAN then aged each by keeping whichever of over 100 local disturbances lowered it, and r²SCAN+rVV10 relaxed it to zero stress. Plain r²SCAN then relaxed its atoms once more. Each site is a random Al atom of a cell. The film only relaxes about the defect, and isn't melted or annealed with it, so an impurity that was there during growth may be bonded otherwise. Our plane-wave PAW DFT code relaxed each charge at fixed volume and spin, first in r²SCAN (500 eV) from distorted starts and from the neighbouring charges' structures, and then in HSE06 (450 eV) from the best of those, at Γ. Spin–orbit coupling and zero-point motion are left out. Charged cells have Kumagai and Oba's correction, and vertical levels that of Gake et al., both in our own code, with the film's dielectric constants from perturbation theory in r²SCAN, at Γ in one to three of its cells.", "known_error": "In our tests, mostly on vacancies, H and main-group guests in oxides and nitrides, a site's thermodynamic level in HSE06 moved by 0.05 eV in VASP at the same structures (root mean square), by 0.2 in a cell four times as large, and by 0.2 with 60% more starts, which moved a mean of six sites by 0.1. Most hardly moved, and a few by 1 eV or more. Those starts moved HSE06's vertical levels by 0.4 eV, and formation energies in both HSE06 and r²SCAN by 0.2, apart from two sites in Si₃N₄. Where we compared them, HSE06's gaps of such cells lay from about 1.5 eV under measured ones (SiO₂ and AlN) to about 1 over (Nb₂O₅), so whether a level near an edge is in a real film's gap isn't settled.", "check_against_measurements": "In HSE06, eleven vertical levels in amorphous oxides were 0.9 eV from measured absorption, photoemission and detrapping energies (root mean square), which misses our bar of 0.6, though an absorption also has the attraction that these leave out. The error in a change was 1.2 eV, against 2.1 for predicting none. HSE06's thermodynamic levels in two silicate glasses failed against redox potentials in melts: under 80% of pairs were in order, and changes were worse than predicting none. A melt compensates each charge and these cells don't, and the errors follow the defect's charge, by about 1 eV for each unit.", "definitions": "A level is the Fermi level at which two relaxed charges are equal in energy, whatever barrier lies between them. A vertical level keeps the atoms of its first charge, and has no attraction between electron and hole. Each method's edges are its own highest filled and lowest empty levels of the same cell with nothing added. They can be tail states, and they and the film's own traps can lie on the miscoordinated atoms that a fast quench leaves. U is the level at which a charge gains an electron less that at which it loses one. It is given only at sites where every carrier is on or beside the defect, and the spin on the Rh changes in both steps with no bond between anions made or broken, so its mean needn't be the difference of the mean levels. A carrier counts as spread if under about half of it lies in a sphere of 15 atoms' volume. So small a cell can't hold a shallow, hydrogen-like state. A state with no unpaired electron is spin-restricted. Each method has its own state of each charge, which is the lowest that it found, except that one with a spread carrier has to be 0.7 eV lower to count, and one with a carrier trapped elsewhere 0.5 eV. Charges that weren't tried can be lower, as the film itself can trap further carriers. A bond is any contact within 0.45 Å of the covalent radii's sum that no third atom bridges at over 80°. Formation energies have the Fermi level at the method's own valence edge, and exchange atoms with fcc Rh and fcc Al. They leave out what the glass itself gained, where undoing the defect shows a gain. If the Rh held all the change, its formal valence would be the charge plus 3. An atom's spin or share is that in its Voronoi cell.", "charges_tried": ["+1", "0", "−1", "−2"], "site": "6 of 6", "place_angstrom": [2.37, 8.99, 0.42], "bonds_of_the_Al_that_was_there_in_r2scan": "O at 1.71, O at 1.74, O at 1.82, O at 1.83 Å", "the_host_cells_atoms_by_number_of_bonds_in_r2scan": {"Al": {"4": 12, "5": 7, "6": 1}, "O": {"2": 2, "3": 62, "4": 5, "5": 1}, "Zr": {"5": 2, "6": 11, "7": 6, "8": 1}}, "structure_before_relaxing_made_from_the_r2scan_host": {"lattice_angstrom": [[11.048, -0.117, -0.36], [-0.117, 11.041, 0.111], [-0.36, 0.111, 11.042]], "positions_angstrom": {"Al1": [9.02, 8.22, 4.74], "Al2": [2.65, 10.62, 2.35], "Al3": [5.67, 11.03, 6.75], "Al4": [3.94, 6.44, 6.28], "Al5": [9.62, 8.71, 8.34], "Al6": [8.91, 4.61, 0.63], "Al7": [7.13, 10.67, 3.68], "Al8": [0.46, 10.47, 6.82], "Al9": [9.7, 0.18, 9.19], "Al10": [9.42, 9.19, 0.56], "Al11": [5.94, 4.72, 7.82], "Al12": [8.61, 5.56, 3.72], "Al13": [2.95, 0.6, 6.79], "Al14": [5.96, 3.73, -0.02], "Al15": [3.17, 3.67, 6.39], "Al16": [4.29, 1.49, 4.34], "Al17": [1.43, 1.29, 10.84], "Al18": [8.94, 4.15, 6.28], "Al19": [6.25, 3.6, 3.49], "O20": [9.26, 1.82, 7.86], "O21": [4.35, 4.64, -0.03], "O22": [7.74, 8.59, 0.64], "O23": [0.22, 1.42, 3.34], "O24": [2.82, 5.28, 5.41], "O25": [0.23, 1.05, 9.61], "O26": [1.49, 5.88, 9.6], "O27": [1.78, 10.68, 0.77], "O28": [10.72, 8.59, 4.51], "O29": [8.55, 9.6, 3.78], "O30": [1.68, 7.55, 1.0], "O31": [3.62, 2.22, 7.44], "O32": [5.72, 3.59, 1.79], "O33": [7.41, 3.96, 7.15], "O34": [0.45, 3.9, 3.93], "O35": [10.13, 4.37, 7.55], "O36": [9.65, 5.37, 5.15], "O37": [1.59, 2.4, 1.07], "O38": [5.91, 9.32, 3.54], "O39": [2.02, 10.0, 6.14], "O40": [4.87, 10.57, 10.47], "O41": [3.09, 2.7, 4.82], "O42": [5.23, 8.0, 10.44], "O43": [5.68, 3.58, 9.15], "O44": [5.26, 7.21, 1.98], "O45": [4.41, 4.82, 7.06], "O46": [6.75, -0.06, 1.81], "O47": [1.39, 3.78, 6.79], "O48": [5.86, 2.08, 4.12], "O49": [8.96, 2.95, 1.48], "O50": [6.36, 1.15, 7.88], "O51": [6.65, 2.02, -0.24], "O52": [7.15, 5.06, 0.29], "O53": [8.7, 8.13, 6.46], "O54": [7.9, 3.97, 3.88], "O55": [1.0, 6.65, 3.8], "O56": [8.74, 3.92, 9.99], "O57": [5.43, 5.19, 3.74], "O58": [5.74, 6.82, 6.0], "O59": [4.36, 0.34, 5.65], "O60": [9.51, 10.76, 1.37], "O61": [3.49, 7.51, 7.73], "O62": [1.48, 9.86, 3.4], "O63": [1.16, 7.09, 6.46], "O64": [2.97, 2.02, 10.27], "O65": [9.52, 2.61, 5.52], "O66": [2.39, 8.85, 9.79], "O67": [6.97, 10.97, 5.52], "O68": [7.81, 7.06, 4.05], "O69": [10.34, 8.38, 1.8], "O70": [2.74, 4.47, 2.14], "O71": [0.64, 3.54, 9.71], "O72": [1.23, 1.02, 7.15], "O73": [7.97, 8.18, 8.98], "O74": [3.69, 7.66, 4.8], "O75": [0.21, 9.27, 8.04], "O76": [6.46, 6.23, 8.55], "O77": [0.48, 5.0, 0.7], "O78": [8.52, 1.05, 3.35], "O79": [5.72, 9.39, 7.47], "O80": [10.39, -0.08, 5.23], "O81": [10.4, 7.07, 8.55], "O82": [3.71, 9.41, 1.6], "O83": [3.69, 10.89, 8.27], "O84": [8.41, 0.96, 10.11], "O85": [9.07, 6.34, 10.84], "O86": [3.33, 1.05, 2.92], "O87": [9.8, 9.58, 10.03], "O88": [9.45, 5.4, 2.22], "O89": [9.04, 10.43, 7.76], "Zr90": [1.86, 2.72, 3.06], "Zr91": [5.63, 7.43, 3.99], "Zr92": [5.73, 9.27, 1.1], "Zr93": [1.75, 8.39, 4.85], "Zr94": [8.14, 1.14, 1.0], "Zr95": [4.26, 9.05, 9.01], "Zr96": [6.95, 7.81, 7.28], "Zr97": [9.71, 2.69, 3.41], "Zr98": [2.29, 4.18, 0.01], "Zr99": [0.23, 2.64, 8.04], "Zr100": [0.19, 6.7, 1.95], "Zr101": [4.57, 1.44, 9.24], "Zr102": [10.38, 5.26, 9.42], "Zr103": [4.54, 5.3, 1.92], "Zr104": [7.62, 2.53, 8.98], "Zr105": [0.82, 5.32, 5.46], "Zr106": [10.43, 10.3, 3.2], "Zr107": [8.82, 0.69, 6.12], "Zr108": [1.4, 7.54, 8.45], "Zr109": [7.1, 7.05, 10.41], "Rh110": [2.37, 8.99, 0.42]}}, "gap_in_hse06_ev": 5.43, "gap_in_r2scan_ev": 4.22, "levels": [{"charges": "+1/0", "above_valence_edge_in_hse06_ev": 1.4, "below_conduction_edge_in_hse06_ev": 4.03, "above_valence_edge_in_r2scan_ev": 0.83}, {"charges": "0/−1", "above_valence_edge_in_hse06_ev": 2.41, "below_conduction_edge_in_hse06_ev": 3.02, "above_valence_edge_in_r2scan_ev": 1.58}, {"charges": "−1/−2", "above_valence_edge_in_hse06_ev": 3.21, "below_conduction_edge_in_hse06_ev": 2.22, "above_valence_edge_in_r2scan_ev": 2.36}], "vertical_levels": [{"from_charge": "+1", "to_charge": "0", "above_valence_edge_in_hse06_ev": 2.61, "below_conduction_edge_in_hse06_ev": 2.82}, {"from_charge": "0", "to_charge": "+1", "above_valence_edge_in_hse06_ev": 0.31, "below_conduction_edge_in_hse06_ev": 5.12}, {"from_charge": "0", "to_charge": "−1", "above_valence_edge_in_hse06_ev": 4.64, "below_conduction_edge_in_hse06_ev": 0.79}, {"from_charge": "−1", "to_charge": "0", "above_valence_edge_in_hse06_ev": 0.97, "below_conduction_edge_in_hse06_ev": 4.47}, {"from_charge": "−1", "to_charge": "−2", "above_valence_edge_in_hse06_ev": 4.12, "below_conduction_edge_in_hse06_ev": 1.31}, {"from_charge": "−2", "to_charge": "−1", "above_valence_edge_in_hse06_ev": 2.31, "below_conduction_edge_in_hse06_ev": 3.13}], "u_by_charge_in_hse06_ev": {"0": 1.01, "−1": 0.8}, "states_in_hse06": [{"charge": "+1", "unpaired_electrons": 1, "carriers": "on or beside the defect", "lowest_of_the_charges_tried_at_fermi_levels": "below 1.40 eV", "formation_energy_in_r2scan_ev": 6.33, "correction_included_in_hse06_ev": 0.21, "bonds_of_the_added_Rh": "O at 1.88, O at 2.01, O at 2.04, O at 2.05, O at 2.05, O at 2.14 Å", "atoms_with_most_spin": [{"atom": "Rh110", "spin": 0.56}, {"atom": "O30", "spin": 0.35, "from_the_added_atom_angstrom": 1.9, "bonds": "Rh at 1.88, Zr at 2.25, Zr at 2.45 Å"}], "other_minima": [{"uncorrected_energy_over_this_in_hse06_ev": 0.25, "unpaired_electrons": 3}], "unpaired_electrons_tried_in_either_method": [1, 3, 5], "starts": {"HSE06": 2, "r²SCAN": 22}, "largest_force_ev_per_angstrom": 0.016, "relaxed_positions_of_atoms_that_moved_over_0.15_angstrom": {"Al2": [2.86, 10.63, 2.28], "Al10": [9.69, 9.06, 0.4], "Al13": [3.03, 0.88, 6.95], "Al19": [6.12, 3.67, 3.42], "O22": [8.01, 8.45, 0.67], "O24": [2.75, 5.36, 5.55], "O28": [10.6, 8.6, 4.09], "O29": [8.42, 9.68, 3.93], "O30": [2.42, 6.9, 1.46], "O31": [3.66, 2.39, 7.58], "O32": [5.57, 3.71, 1.77], "O39": [1.81, 9.95, 5.71], "O42": [5.37, 8.08, 10.43], "O44": [5.42, 7.25, 1.96], "O54": [7.81, 3.98, 3.72], "O55": [0.89, 6.51, 3.84], "O57": [5.3, 5.27, 3.7], "O59": [4.32, 0.42, 5.79], "O60": [9.61, 10.54, 1.4], "O62": [1.79, 9.34, 2.91], "O66": [2.32, 8.65, 10.07], "O69": [11.1, 8.04, 0.85], "O77": [0.53, 4.85, 0.66], "O79": [5.65, 9.43, 7.61], "O82": [3.91, 9.44, 1.5], "O83": [3.56, 10.95, 8.4], "O85": [9.13, 6.19, 10.78], "O86": [3.28, 1.0, 3.06], "O87": [9.86, 9.64, 9.88], "Zr92": [5.88, 9.2, 1.12], "Zr93": [1.72, 8.25, 4.74], "Zr95": [4.14, 9.12, 9.19], "Zr98": [2.37, 4.02, -0.01], "Zr100": [0.3, 6.34, 1.94], "Zr101": [4.62, 1.43, 9.39], "Zr103": [4.37, 5.47, 1.89], "Zr106": [10.21, 10.51, 3.34], "Rh110": [2.11, 8.69, 0.99]}}, {"charge": "0", "unpaired_electrons": 0, "carriers": "on or beside the defect", "lowest_of_the_charges_tried_at_fermi_levels": "above 1.40 eV and below 2.41 eV", "formation_energy_in_r2scan_ev": 7.16, "bonds_of_the_added_Rh": "O at 2.02, O at 2.04, O at 2.05, O at 2.10, O at 2.14, O at 2.15 Å", "other_minima": [{"uncorrected_energy_over_this_in_hse06_ev": 0.28, "unpaired_electrons": 2}, {"uncorrected_energy_over_this_in_hse06_ev": 1.09, "unpaired_electrons": 4}], "unpaired_electrons_tried_in_either_method": [0, 2, 4], "starts": {"HSE06": 4, "r²SCAN": 25}, "largest_force_ev_per_angstrom": 0.044, "relaxed_positions_of_atoms_that_moved_over_0.15_angstrom": {"Al2": [2.84, 10.63, 2.3], "Al10": [9.69, 9.01, 0.43], "Al19": [6.11, 3.74, 3.38], "O22": [8.0, 8.44, 0.67], "O24": [2.75, 5.32, 5.54], "O28": [10.66, 8.67, 4.23], "O30": [2.52, 6.76, 1.47], "O32": [5.51, 3.72, 1.76], "O39": [1.91, 10.06, 5.87], "O42": [5.36, 8.09, 10.43], "O44": [5.44, 7.28, 1.94], "O51": [6.77, 2.07, -0.14], "O54": [7.82, 4.04, 3.63], "O55": [0.93, 6.57, 3.93], "O57": [5.27, 5.32, 3.66], "O60": [9.63, 10.52, 1.4], "O62": [1.8, 9.37, 3.0], "O65": [9.33, 2.61, 5.45], "O66": [2.35, 8.64, 10.04], "O69": [11.09, 8.01, 0.91], "O70": [2.7, 4.31, 2.15], "O77": [0.47, 4.85, 0.65], "O78": [8.65, 1.0, 3.26], "O82": [3.91, 9.48, 1.5], "O85": [9.07, 6.19, 10.66], "O88": [9.59, 5.38, 2.15], "Zr95": [4.13, 9.09, 9.17], "Zr100": [0.55, 6.35, 1.99], "Zr103": [4.31, 5.54, 1.83], "Zr105": [0.76, 5.31, 5.62], "Zr106": [10.24, 10.53, 3.33], "Rh110": [2.1, 8.72, 1.03]}}, {"charge": "−1", "unpaired_electrons": 1, "carriers": "on or beside the defect", "lowest_of_the_charges_tried_at_fermi_levels": "above 2.41 eV and below 3.21 eV", "formation_energy_in_r2scan_ev": 8.74, "correction_included_in_hse06_ev": -0.04, "bonds_of_the_added_Rh": "O at 1.96, O at 1.99, O at 2.08, O at 2.18 Å", "atoms_with_most_spin": [{"atom": "Rh110", "spin": 0.88}], "other_minima": [{"uncorrected_energy_over_this_in_hse06_ev": 0.12, "unpaired_electrons": 1}, {"uncorrected_energy_over_this_in_hse06_ev": 0.41, "unpaired_electrons": 3}], "unpaired_electrons_tried_in_either_method": [1, 3], "starts": {"HSE06": 3, "r²SCAN": 22}, "largest_force_ev_per_angstrom": 0.018, "relaxed_positions_of_atoms_that_moved_over_0.15_angstrom": {"Al2": [2.59, 10.38, 2.19], "O23": [0.12, 1.31, 3.33], "O25": [0.21, 1.23, 9.69], "O26": [1.41, 6.42, 10.03], "O27": [1.51, 10.83, 0.97], "O30": [2.47, 6.31, 1.51], "O41": [3.0, 2.5, 4.89], "O62": [1.51, 9.68, 3.41], "O64": [3.01, 1.78, 10.3], "O66": [2.34, 9.02, 9.63], "O69": [10.53, 8.32, 1.63], "O70": [2.89, 4.06, 2.38], "O71": [0.9, 3.91, 9.64], "O77": [0.26, 4.95, 0.78], "O78": [8.39, 1.1, 3.24], "O82": [3.66, 9.18, 1.48], "O86": [3.29, 0.83, 2.93], "Zr90": [1.84, 2.48, 3.08], "Zr98": [2.2, 4.33, 0.32], "Zr99": [0.31, 2.72, 8.17], "Zr103": [4.41, 5.35, 2.01], "Zr106": [10.5, 10.21, 3.1], "Zr108": [1.35, 7.71, 8.38], "Rh110": [2.56, 7.78, 0.22]}}, {"charge": "−2", "unpaired_electrons": 0, "carriers": "on or beside the defect", "lowest_of_the_charges_tried_at_fermi_levels": "above 3.21 eV", "formation_energy_in_r2scan_ev": 11.1, "correction_included_in_hse06_ev": 0.14, "bonds_of_the_added_Rh": "O at 2.00, O at 2.06, O at 2.09, O at 2.31 Å", "other_minima": [{"uncorrected_energy_over_this_in_hse06_ev": 0.17, "unpaired_electrons": 2}], "unpaired_electrons_tried_in_either_method": [0, 2, 4], "starts": {"HSE06": 2, "r²SCAN": 18}, "largest_force_ev_per_angstrom": 0.045, "relaxed_positions_of_atoms_that_moved_over_0.15_angstrom": {"Al2": [2.58, 10.38, 2.19], "Al6": [9.09, 4.62, 0.59], "O23": [0.1, 1.3, 3.34], "O25": [0.19, 1.2, 9.68], "O26": [1.4, 6.3, 9.98], "O27": [1.43, 10.89, 1.07], "O30": [2.45, 6.21, 1.5], "O37": [1.49, 2.52, 1.03], "O41": [2.98, 2.49, 4.9], "O48": [5.74, 2.21, 4.14], "O54": [7.9, 4.04, 3.74], "O62": [1.54, 9.67, 3.43], "O64": [2.99, 1.73, 10.31], "O65": [9.37, 2.61, 5.46], "O66": [2.31, 9.08, 9.59], "O69": [10.53, 8.36, 1.66], "O70": [2.94, 3.99, 2.36], "O71": [0.89, 3.84, 9.65], "O77": [0.23, 4.94, 0.77], "O78": [8.36, 1.12, 3.24], "O82": [3.67, 9.22, 1.47], "O83": [3.84, 10.92, 8.18], "O86": [3.29, 0.83, 2.93], "O88": [9.56, 5.53, 2.19], "Zr90": [1.83, 2.47, 3.07], "Zr98": [2.2, 4.33, 0.31], "Zr99": [0.3, 2.71, 8.16], "Zr100": [0.36, 6.65, 1.97], "Zr103": [4.4, 5.37, 1.96], "Zr106": [10.53, 10.19, 3.06], "Zr108": [1.36, 7.71, 8.43], "Rh110": [2.55, 7.69, 0.15]}}]}